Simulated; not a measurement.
{"formula": "BaAg2Ga3", "space_group": "Cmcm", "property": "optical response and colour of a metal", "method": {"name": "r²SCAN", "program": "dft", "known_error": "In our tests on 21 metals, its reflectance near 633 nm missed the measured one by 4 percentage points in the median, but by 19 to 28 in copper, TiN and AuAl₂, and in an earlier test by 38 in VN."}, "notes": ["The spectrum is that of independent particles, without local fields or spin–orbit coupling. The free electrons' damping isn't calculated, but taken as 0.1 eV. The transitions between bands are smeared by 0.1 eV, and their lifetimes, which would smooth peaks and dips, are left out.", "A reflectance is a flat surface's at normal incidence, and the colour is that of its mirror reflection in daylight. They and ε are means over polarisations. The film is free-standing and has that mean ε, and the sunlight is AM1.5G. The sphere is far smaller than the wavelength, and a value for a range is a mean over photon energy.", "r²SCAN puts the filled d bands of Ag too high, so any transitions from them begin too low, in a true metal by some tenths of an eV.", "The lowest plasmon is taken as the first energy at which ε₁ rises through zero with an ε₂ under 2, or under 5 if that zero is sharp. The strongest peak of energy loss can lie far higher. Over 8 eV ε₁ often grazes zero, so the plasmon can be many eV wide, and another zero could have counted. Its energy hasn't been tested against measurement."], "structure": {"cell": {"a": 10.878, "b": 8.607, "c": 5.614}, "sites": [["Ba", "4c", 0, 0.1703, 0.25], ["Ag", "8e", 0.289, 0, 0], ["Ga", "4c", 0, 0.5818, 0.25], ["Ga", "8g", 0.1847, 0.7752, 0.25]], "relaxed_in": "r²SCAN", "starting_structure": "a calculated one from the Alexandria database"}, "values": {"unscreened_plasma_energy_of_free_electrons_eV": 3.01, "least_unscreened_plasma_energy_over_polarisations_eV": 2.04, "polarisation_of_plasmon_and_onset": "along c", "lowest_plasmon_eV": 10.87, "interband_onset_eV": null, "reflectance_percent": {"450 nm": 60, "550 nm": 62, "633 nm": 61, "650 nm": 61}, "permittivity_at_633_nm": {"ε1": -4.1, "ε2": 26}, "interband_ε2": {"0.5 eV": 40, "0.75 eV": 31, "1 eV": 46, "1.25 eV": 45, "1.5 eV": 34, "2 eV": 26, "3 eV": 14, "5 eV": 4.5}, "plasmonic_quality_−ε1/ε2_at_633_nm": 0.16, "colour_CIELAB": {"L*": 83, "a*": 0, "b*": 1, "C*": 1}, "sunlight_absorbed_by_an_opaque_piece_percent": 38, "daylight_through_a_10_nm_film_percent": 19, "width_of_hyperbolic_range_eV": 0.0, "absorption_of_a_small_sphere_in_water_um2_per_um3": {"400 to 700 nm": 14, "700 to 1350 nm": 3.5}, "mean_interband_ε2_from_800_to_2500_nm": 39}, "ground_state": {"method": "r²SCAN", "program": "dft", "energy_above_hull_meV_per_atom": 64, "magnetic_order": "none"}, "notes_on_the_results": {"notes": ["The free electrons' plasma energy is 3.01 eV (2.0 along a, 3.3 along b and 3.5 along c). The plasmon is given for light polarised along c, where the crystal conducts best. That polarisation's ε₁ first rises through zero at 0.57 eV, but with an ε₂ of 31 that is too damped to count as a plasmon. The lowest zero that is sharp, or has little loss, is the plasmon at 10.87 eV.", "Up to 8 eV, the mean ε₂ of the transitions between bands has a local peak of 51 at 1.1 eV. For light polarised along c, the ε₂ of the transitions between bands is already over 1 at 0.3 eV, the lowest energy that is looked at, so no onset is given. A clear window, in which it stays under 1 just above the plasmon, is looked for only where the plasmon lies under 5 eV.", "At 633 nm, by axis, ε is −11 + 26i along a, 0.49 + 26i along b and −1.9 + 26i along c. Depending on the polarisation, it reflects 66% along a, 58% along b and 59% along c, a contrast of 9 points by the unrounded values.", "The absorption of a small sphere of it in water has no strong, clear peak between 0.5 and 5 eV, but rises to 112 μm² per μm³ by 5 eV. The sphere's plasmon needs ε₁ near −3.5 and a small ε₂.", "From 1.14 eV to 2.02 eV, ε₁ is negative for one polarisation and positive for another, and that is the widest of several such stretches. But to count as hyperbolic it has to be larger in size than ε₂ in both, and no such range is 0.05 eV wide. Within that stretch it comes nearest at 1.36 eV, where ε is −11 + 44i along a, 8.8 + 33i along b and 1.3 + 37i along c."]}, "run_times": {"this_property": ["r²SCAN single point with independent-particle optics (12 atoms, 240 k-points, 120-point k-mesh for the optics, 173 bands, k·p interpolation between the k-points): 2.5 min on 4 vCPUs (AMD EPYC)."]}}